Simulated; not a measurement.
{"formula": "TiTa8Nb2", "space_group": "C2/m", "property": "relaxed structure and formation energy", "method": {"name": "r²SCAN", "program": "dft", "known_error": "On alloys and other crystals with few anions or none in our tests, it missed measured formation enthalpies by 0.05 eV per atom and volumes by 1.5% on average. Its competing phases and elements may have used any of our builds. Put on one zero, their energies agreed within 0.13 meV per atom in nine of ten, but about one magnetic run in fifty ended in another state."}, "notes": ["A learned potential took the relaxation's first steps, and DFT finished it. No distortion of lower symmetry was looked for, except any that an order of spins or orbitals brings, so the crystal may be unstable against one.", "The values with spin–orbit coupling rest on a further run, with no atom moved and the spins started along c. All the others leave it out.", "The hull is built from a list of measured and predicted phases of these elements, in the same method. Most of those were relaxed by a learned potential and then loosely by DFT, which in a few left the potential's cell as it was.", "In our tests the cohesive energies of 22 transition metals missed by 0.4 eV per atom on average, and a compound carries its elements' errors in proportion.", "The states at the Fermi level are averaged over about 0.1 eV.", "A label such as Ta1 counts that element's sites, in the structure's order.", "The formation energy is relative to ω-Ti (lower in r²SCAN than its usual form), bcc Ta and bcc Nb.", "Our list of phases has no other structure of this formula, so none was compared."], "caution": "Some of these results are doubtful; see the notes after them.", "structure": {"cell": {"a": 16.817, "b": 3.306, "c": 7.362, "beta": 105.19}, "sites": [["Ti", "2a", 0, 0, 0], ["Ta", "4i", 0.0907, 0, 0.4526], ["Ta", "4i", 0.1817, 0, 0.9052], ["Ta", "4i", 0.3631, 0, 0.8211], ["Ta", "4i", 0.4555, 0, 0.2745], ["Nb", "4i", 0.2729, 0, 0.3658]], "relaxed_in": "r²SCAN", "before_relaxation": {"source": "a calculated one from the Alexandria database", "space_group": "C2/m", "cell": {"a": 16.786, "b": 3.316, "c": 7.415, "beta": 104.83}, "sites": [["Ti", "2a", 0, 0, 0], ["Ta", "4i", 0.0905, 0, 0.4534], ["Ta", "4i", 0.1811, 0, 0.9063], ["Ta", "4i", 0.3636, 0, 0.8205], ["Ta", "4i", 0.4558, 0, 0.2738], ["Nb", "4i", 0.2728, 0, 0.3646]]}}, "values": {"formation_energy_eV_per_atom": 0.021, "energy_above_hull_meV_per_atom": 29, "cohesive_energy_eV_per_atom": 7.36, "band_gap_eV": 0.0, "states_at_fermi_level_per_eV_per_atom": 1.35, "unenhanced_sommerfeld_coefficient_mJ_per_K2_per_mol_of_atoms": 3.18, "density_g_per_cm3": 14.13, "volume_Å3_per_atom": 17.96, "magnetic_order": "antiferromagnetic", "kind_of_order_is_decided_in_this_method": true, "net_moment_μB_per_formula_unit": 0.0, "formation_energy_with_spin_orbit_eV_per_atom": 0.018, "band_gap_with_spin_orbit_eV": 0.0, "states_at_fermi_level_with_spin_orbit_per_eV_per_atom": 1.37, "dimensions_of_bonding": 3, "is_polar": false, "nearest_neighbours_Å": {"Nb–Nb": 2.83, "Ta–Ta": 2.84, "Ta–Nb": 2.85, "Ti–Ta": 2.86}, "neighbours": {"Ti": "12 Ta (8 at 2.86, 2 at 3.28 and 2 at 3.31 Å) and 2 Ti at 3.31 Å", "Ta1": "10 Ta (6 at 2.84 to 2.87 and 4 at 3.28 to 3.31 Å), 3 Nb (2 at 2.86 and 1 at 3.29 Å) and 1 Ti at 3.28 Å", "Ta2": "3 Nb (2 at 2.85 and 1 at 3.34 Å), 10 Ta (6 at 2.86 to 2.88 and 4 at 3.27 to 3.31 Å) and 1 Ti at 3.31 Å", "Ta3": "9 Ta (4 at 2.86 to 2.87 and 5 at 3.27 to 3.31 Å), 2 Ti at 2.86 Å and 3 Nb (2 at 2.86 and 1 at 3.30 Å)", "Ta4": "11 Ta (6 at 2.84 to 2.86 and 5 at 3.26 to 3.31 Å), 2 Ti at 2.86 Å and 1 Nb at 3.31 Å", "Nb": "4 Nb (2 at 2.83 and 2 at 3.31 Å) and 10 Ta (6 at 2.85 to 2.86 and 4 at 3.29 to 3.34 Å)"}, "lowest_mixture_of_other_formulas": [{"formula": "Ta", "space_group": "P-42_1m", "share_of_atoms": 0.606, "formation_energy_eV_per_atom": -0.01, "lies_below_the_elements_reference": true, "structure_is_from": "the Materials Project"}, {"formula": "Ta2Nb3", "space_group": "C2/m", "share_of_atoms": 0.303, "formation_energy_eV_per_atom": -0.005, "structure_is_by_analogy": true}, {"formula": "Ti", "share_of_atoms": 0.091}], "energy_above_that_mixture_meV_per_atom": 29}, "notes_on_the_results": {"notes": ["The relaxed crystal is itself among the listed phases, one from Alexandria.", "Only some starts reach its moments, and DFT often gives such a metal moments that the real one lacks, so this one's may not be real."]}, "run_times": {"relaxation_and_ground_state": ["The learned potential PET-MAD, first guess at the structure, which DFT may not use (11 atoms): 10 s on 4 vCPUs (AMD EPYC).", "r²SCAN single point, 5 runs (11 atoms): from 15 s (192 k-points, light settings) to 26 s (60 k-points, spin-polarised) on 4 vCPUs (AMD EPYC), summing to 1.7 min.", "r²SCAN single point, 22 runs: from 10 s (11 atoms, 192 k-points, spin-polarised, light settings) to 2.6 min (44 atoms, 60 k-points, spin-polarised, light settings) on 16 vCPUs (AMD EPYC), summing to 11 min.", "r²SCAN relaxation, 6 runs: from 12 s (11 atoms, 225 k-points, 5 steps) to 2.5 min (22 atoms, 280 k-points, spin-polarised, 4 steps) on 16 vCPUs, summing to 5.8 min.", "r²SCAN single point with band energies (22 atoms, 280 k-points, bands at 304 k-points, spin-polarised): 2.5 min on 16 vCPUs (AMD EPYC).", "r²SCAN single point with density of states (22 atoms, 48 k-points, 384-point k-mesh for the density of states, spin-polarised): 50 s on 16 vCPUs (AMD EPYC).", "r²SCAN+SOC single point with density of states (22 atoms, 48 k-points, 384-point k-mesh for the density of states): 4.7 min on 16 vCPUs (AMD EPYC).", "Together these used 6.7 vCPU-hours."]}}